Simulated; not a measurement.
{"material": "amorphous Si₇₃Mg₂₇ oxynitride with 69% N", "family": "silicate glasses and oxynitrides", "design": {"base": "Si", "second": "Mg", "second_percent": 27, "third": null, "third_percent": 0, "fourth": null, "fourth_percent": 0, "nitrogen": 69}, "nominal_atomic_percent": {"Mg": 11.81, "N": 38.82, "O": 17.44, "Si": 31.93}, "method": "One cell of this glass, which learned potentials quenched from the melt and DFT then relaxed. One cell's values scatter about the glass's. Springs kept the hot anions from pairing. So fast a quench leaves more disorder than a real glass has, and the composition may really crystallise or unmix. VASP then calculated the cells in r²SCAN+rVV10 at one k-point, without spin. A cell counts as relaxed if no force is over 0.15 eV/Å. A learned potential proposes how the ions follow a strain or a field, and directions in which it slides are pinned. That can leave one cell's modulus a fifth too high. The moduli are Voigt's averages, an upper bound. Neighbours are counted within 1.32 times the cation's usual distance to its three nearest anions, and their means are over the cations. The mean bond length averages each kind of bond's median. The formation energy is from the elements' crystals and molecules, whose runs had their own cutoff and k-meshes, with no correction. The electrons' responses are plain r²SCAN's. The spectrum is of independent electrons on a finer mesh, with the empty bands raised by HSE06's shift. Tauc's line is fitted where α is 30,000 to 200,000 per cm, and no gap is given where it ends well below the cells' lowest transitions. The index is at 633 nm, from ε∞ in a finite field, with that spectrum's dispersion.", "check_against_measurements": {"summary": "Against measurements on dense films and bulk glasses of oxides and oxynitrides, this method's mean error, and its root-mean-square error in a change, were: density 1% low and 5% (45 cases); Young's modulus 18% low and 21% (29 cases); index 1% high and 3% (34 cases); dielectric constant κ 3% low and 37% (76 cases); Tauc gap 13% low and 23% (31 cases, and 1 with no value). Over amorphous materials of all sorts, they were 1% high and 2% for 50 bond lengths, and 1% high and 13% for 53 coordination numbers. No formation energy or thermal conductivity was compared.", "properties": {"density": {"bar": "met", "least_change_taken_as_resolved": "12%"}, "Young's modulus": {"bar": "missed, with an error in a change of 21% (23% among films), against a bar of 11% and 64% for predicting no change", "least_change_taken_as_resolved": "26%"}, "refractive index": {"bar": "missed, with an error in a change of 4.1% among films, against a bar of 3.5% and 19% for predicting no change", "least_change_taken_as_resolved": "7%"}, "dielectric constant κ": {"bar": "missed, with an error in a change of 37% (45% among films), against a bar of 15% and 90% for predicting no change", "least_change_taken_as_resolved": "57%"}, "Tauc gap": {"bar": "missed, with an error in a change of 23%, against a bar of 9% and 39% for predicting no change", "least_change_taken_as_resolved": "26%"}, "mean bond length": {"bar": "missed, with an error in a change of 2.7% among films, against a bar of 2% and 22% for predicting no change", "least_change_taken_as_resolved": "4%"}, "mean coordination number": {"bar": "missed, with an error in a change of 13% (15% among films), against a bar of 10% and 69% for predicting no change", "least_change_taken_as_resolved": "17%"}}}, "atoms_in_the_cell": {"Mg": 12, "N": 38, "O": 17, "Si": 31}, "density_g_per_cm3": 2.961, "youngs_modulus_gpa": 187.722, "mean_coordination": 4.233, "mean_bond_length_angstrom": 1.837, "formation_energy_ev_per_atom": -1.652, "bulk_modulus_gpa": 142.272, "shear_modulus_gpa": 73.324, "failures": [], "structure_from_the_learned_potential": {"cubic_cell_side_angstrom": 10.343, "positions_angstrom": {"Mg": [[4.949, 7.375, 7.689], [9.27, 7.457, 1.732], [6.699, 0.617, 9.448], [0.338, 2.786, 0.918], [1.054, 8.018, 3.845], [8.587, 4.611, 0.673], [2.286, 0.611, 9.516], [3.826, 0.848, 4.056], [0.351, 3.066, 6.022], [2.809, 8.81, 6.448], [10.286, 4.769, 4.042], [3.68, 1.328, 7.311]], "N": [[0.287, 6.538, 8.275], [2.382, 6.514, 1.096], [4.041, 3.377, 4.0], [4.102, 6.327, 6.012], [9.258, 9.451, 1.23], [9.387, 7.934, 6.609], [9.843, 3.826, 9.496], [5.752, 1.454, 7.286], [0.439, 0.586, 3.187], [6.78, 4.05, 0.21], [8.228, 7.894, 8.811], [0.152, 6.384, 2.918], [8.599, 1.272, 9.63], [3.006, 1.446, 2.116], [0.034, 9.612, 8.774], [7.572, 9.579, 6.399], [2.111, 9.033, 2.175], [6.09, 9.005, 9.844], [1.444, 7.279, 5.8], [8.909, 3.127, 4.654], [5.151, 4.043, 8.275], [7.917, 0.731, 3.195], [6.577, 3.093, 2.897], [0.157, 1.979, 7.692], [2.286, 4.921, 9.038], [3.601, 7.683, 9.228], [6.63, 6.944, 6.479], [6.336, 4.21, 5.618], [0.861, 0.872, 0.501], [4.684, 7.824, 1.622], [5.861, 5.883, 3.684], [9.533, 5.172, 6.017], [1.81, 4.711, 5.093], [0.085, 10.337, 5.879], [1.62, 3.978, 2.074], [7.909, 3.269, 7.454], [7.354, 6.929, 1.229], [1.979, 1.979, 5.079]], "O": [[3.314, 3.276, 6.805], [2.927, 6.959, 3.664], [5.717, 0.374, 4.806], [4.767, 9.375, 6.846], [9.067, 3.114, 1.987], [9.285, 8.913, 3.999], [6.304, 6.397, 9.105], [0.057, 5.76, 0.449], [5.627, 1.618, 0.601], [6.633, 8.532, 3.378], [4.399, 3.566, 1.52], [5.145, 0.115, 2.548], [3.823, 10.106, 0.167], [3.232, 2.244, 9.066], [2.501, 9.836, 4.762], [4.439, 5.375, 0.004], [2.194, 0.082, 7.579]], "Si": [[3.061, 7.656, 2.162], [8.23, 4.078, 5.924], [5.673, 4.106, 3.929], [0.529, 5.145, 9.255], [1.226, 0.549, 4.718], [7.709, 7.943, 7.131], [7.048, 7.612, 10.009], [9.16, 2.542, 8.585], [6.015, 0.006, 6.406], [0.092, 6.505, 6.525], [3.422, 3.723, 8.426], [3.09, 3.223, 2.403], [2.826, 3.414, 5.225], [9.735, 0.129, 10.25], [0.538, 0.385, 7.497], [8.191, 2.523, 3.233], [1.132, 5.626, 1.783], [2.634, 6.213, 5.171], [4.384, 0.795, 1.299], [4.554, 8.557, 0.001], [6.121, 7.201, 2.438], [5.949, 3.141, 1.287], [6.203, 3.127, 7.227], [9.11, 9.332, 5.608], [3.12, 6.211, 9.946], [9.301, 10.131, 2.773], [6.486, 10.146, 3.437], [1.6, 0.256, 1.927], [5.774, 4.938, 9.584], [9.847, 8.049, 8.4], [5.684, 6.077, 5.459]]}}, "structure_relaxed_by_dft": {"cubic_cell_side_angstrom": 10.331, "positions_angstrom": {"Mg": [[4.953, 7.36, 7.688], [9.264, 7.447, 1.736], [6.685, 0.613, 9.434], [0.341, 2.793, 0.9], [1.063, 8.021, 3.848], [8.581, 4.621, 0.682], [2.277, 0.583, 9.493], [3.808, 0.82, 4.045], [0.364, 3.087, 6.012], [2.811, 8.783, 6.453], [10.261, 4.77, 4.04], [3.676, 1.309, 7.302]], "N": [[0.291, 6.54, 8.276], [2.38, 6.504, 1.093], [4.039, 3.376, 3.987], [4.099, 6.338, 6.003], [9.244, 9.443, 1.225], [9.379, 7.929, 6.597], [9.828, 3.823, 9.489], [5.749, 1.458, 7.282], [0.437, 0.585, 3.186], [6.78, 4.039, 0.201], [8.226, 7.89, 8.808], [0.158, 6.384, 2.925], [8.58, 1.27, 9.608], [2.997, 1.444, 2.114], [0.038, 9.614, 8.766], [7.557, 9.568, 6.393], [2.101, 9.019, 2.172], [6.082, 8.993, 9.824], [1.442, 7.269, 5.793], [8.898, 3.13, 4.649], [5.14, 4.048, 8.265], [7.907, 0.732, 3.199], [6.571, 3.089, 2.89], [0.155, 1.991, 7.679], [2.282, 4.908, 9.035], [3.59, 7.678, 9.209], [6.632, 6.925, 6.482], [6.328, 4.2, 5.61], [0.855, 0.874, 0.498], [4.681, 7.824, 1.619], [5.867, 5.88, 3.679], [9.537, 5.157, 6.028], [1.808, 4.698, 5.101], [0.068, 0.007, 5.87], [1.619, 3.971, 2.066], [7.897, 3.27, 7.452], [7.353, 6.921, 1.232], [2.002, 1.961, 5.073]], "O": [[3.327, 3.261, 6.795], [2.925, 6.939, 3.656], [5.692, 0.369, 4.802], [4.758, 9.372, 6.853], [9.062, 3.103, 1.979], [9.28, 8.898, 3.988], [6.308, 6.391, 9.101], [0.046, 5.76, 0.458], [5.627, 1.608, 0.589], [6.626, 8.526, 3.383], [4.396, 3.552, 1.51], [5.142, 0.123, 2.536], [3.811, 10.101, 0.157], [3.225, 2.222, 9.054], [2.483, 9.8, 4.757], [4.442, 5.38, 0.012], [2.182, 0.075, 7.557]], "Si": [[3.059, 7.647, 2.158], [8.222, 4.077, 5.926], [5.666, 4.105, 3.92], [0.523, 5.142, 9.251], [1.222, 0.544, 4.718], [7.702, 7.935, 7.129], [7.048, 7.606, 10.002], [9.142, 2.544, 8.574], [6.006, 0.011, 6.405], [0.099, 6.498, 6.525], [3.416, 3.71, 8.423], [3.087, 3.218, 2.402], [2.833, 3.404, 5.223], [9.716, 0.137, 10.237], [0.529, 0.395, 7.485], [8.185, 2.521, 3.229], [1.129, 5.621, 1.786], [2.63, 6.204, 5.166], [4.372, 0.802, 1.29], [4.543, 8.552, 10.325], [6.117, 7.2, 2.432], [5.95, 3.13, 1.276], [6.193, 3.131, 7.223], [9.094, 9.325, 5.597], [3.118, 6.206, 9.933], [9.29, 10.12, 2.77], [6.474, 10.14, 3.434], [1.589, 0.252, 1.919], [5.772, 4.933, 9.575], [9.84, 8.049, 8.396], [5.678, 6.078, 5.454]]}}, "run_times": ["melt and quench on the learned potential PET-MAD-S 1.6 (with VASP's single points, to correct its pressure), 6 runs (98 to 103 atoms): 4,610 to 7,007 s each on 4 vCPUs (AMD EPYC).", "r²SCAN+rVV10 relaxation in VASP, 6 runs (98 to 103 atoms): 186 to 627 s each on 16 vCPUs (AMD EPYC, Intel Xeon).", "r²SCAN response to a field in VASP, 4 runs (98 to 103 atoms): 522 to 1,266 s each on 16 vCPUs (AMD EPYC, Intel Xeon).", "r²SCAN+rVV10 force constants in VASP, 4 runs (98 to 103 atoms): 473 to 819 s each on 16 vCPUs (AMD EPYC).", "r²SCAN+rVV10 elastic constants in VASP, 6 runs (98 to 103 atoms): 565 to 1,083 s each on 16 vCPUs (AMD EPYC, Intel Xeon).", "HSE06 levels in VASP, 4 runs (98 to 103 atoms): 98 to 141 s each on 16 vCPUs (AMD EPYC, Intel Xeon).", "r²SCAN optical spectrum in VASP, 4 runs (98 to 103 atoms): 323 to 524 s each on 16 vCPUs (AMD EPYC, Intel Xeon)."]}